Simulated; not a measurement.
{"material": "amorphous SiO₂/largely crystalline HfO₂ with an oxide layer of 75% Mo and 25% Sc", "family": "dipole layers between amorphous silica and largely crystalline hafnia", "design": {"dopant": "Sc", "codopant": "Mo", "share": 75}, "added_cations_1e14_per_cm2": {"Mo": 5.44, "Sc": 1.81}, "method": "Learned potentials made this structure. NEP89 quenched the two films, and PET-MAD relaxed them, and then, with every mass set to 25 u, melted the middle of the stack at 5000 K, held it at 3200 K for 4.5 ps, cooled it to 1400 K in 9 ps and then to 100 K, and relaxed it. r²SCAN at 500 eV (PAW, Γ point, dipole correction) then relaxed it for up to 12 steps, towards 0.12 eV/Å. Atoms tagged 0 stayed where the potentials put them, and those tagged 2 moved as one body. The undoped stacks' and crystalline oxides' values were calculated beforehand in the DFT code, with the same PAW files. A threshold shift is the vacuum step of a blank, which is the same stack with a layer of HfO₂, less this stack's.", "check_against_measurements": "This method missed its check: for six elements, differences between mean shifts were 0.32 V off, where 0.25 was allowed and predicting no change gives 0.44. That supports a large change's direction, and not its size. The other quantities are unchecked. No measured shift was compared for Mo. Measured with Sc alone, in other stacks: −0.05 V for a whole film of its oxide, with fixed charge taken out (Adachi et al., ECS Transactions 11(4), 157, 2007).", "limits": "There is no silicon channel, gate metal or fixed charge, and the layer was put at the interface by hand. The potentials have no explicit long-range electrostatics. PET-MAD's energies favour large dipoles more than r²SCAN's do, so it probably exaggerates differences between layers. The slab's free faces can set its gap. The melt's height is fixed by an assumed volume for each oxide, which the added thickness mostly repeats.", "note": "This is one small glass. Its step scatters from glass to glass by 0.6 to 1.2 V, depending on the layer, so only the mean of many is a prediction. A state's shares are as the DFT code divides it among the atoms, and another division would give other shares.", "zero_of_the_shifts": "The blank only adds HfO₂ to HfO₂, which should shift nothing, yet its vacuum step lies 0.26 ± 0.05 V from that of the stack with no layer, for an unknown cause. So the zero of these shifts is unsure by about that much, and those from the blank were mostly more negative than the measured ones. This layer's mean shift is negative from the blank and positive from the stack with no layer, so the calculation doesn't show which way it moves a threshold.", "threshold_shift_of_all_cells_V": {"mean": -0.142, "standard_error": 0.07, "cells": 127, "mean_from_the_stack_with_no_layer": 0.121}, "r2SCAN": {"vacuum_step_hafnia_less_silica_eV": -1.909, "slab_gap_eV": 2.406, "highest_filled_state_shares": {"O": 0.96, "Si": 0.03, "Hf": 0.0, "Mo": 0.01, "Sc": 0.0}, "lowest_empty_state_shares": {"O": 0.35, "Si": 0.0, "Hf": 0.03, "Mo": 0.6, "Sc": 0.01}, "threshold_shift_V": -0.035, "largest_force_left_eV_per_angstrom": 0.088, "dopants": {"Mo": {"effective_coordination_number": 3.95, "oxygen_bond_angstrom": 1.803, "share_of_its_oxygens_on_Si": 0.23, "share_of_its_oxygens_on_Hf": 0.46}, "Sc": {"effective_coordination_number": 5.42, "oxygen_bond_angstrom": 2.091, "share_of_its_oxygens_on_Si": 0.0, "share_of_its_oxygens_on_Hf": 0.9}}, "Si_O_Si_bridges": 45, "oxygens_on_one_Si": 6, "O_O_bonds": 0}, "structure_from_the_learned_potentials": {"cell_angstrom": [10.5, 10.5, 31.0], "elements": "O O O O O Si Si O Si Si Si Si O O O O O O Si O O O Si O Si Si O Si Si O O O O O O Si O O O O Si O O O O Si Si Si O O O Si Si Si O O O O O O O Si O O O Si O O Si Si O O Hf Hf O Hf Hf O Hf O O O O O Hf O O O O Hf O O Hf Hf Hf Hf Hf O Hf O O Hf Hf O O O O O O O O Hf O O Hf O Hf O O O O O Hf O O Hf O O O O O Hf O O O O Hf O Hf O O O Hf O Mo O O Mo O Sc O O O O O O O O O O Sc O O Mo O O O Mo O Mo O Mo O", "tags": "11100010101011010011110001001100010111001110101101010011110111000111000021212112221112111112212111112221211122222222222121111112212221112112122211111111111111111111111111111", "positions_angstrom": [[7.354, 0.683, 10.05], [1.224, 7.9, 9.941], [9.058, 0.514, 14.366], [3.056, 2.138, 5.586], [9.836, 2.84, 7.879], [6.588, 8.017, 8.836], [9.218, 8.05, 11.567], [6.633, 6.939, 7.632], [2.755, 8.228, 9.595], [5.746, 5.693, 7.144], [5.968, 3.696, 11.614], [9.728, 3.36, 6.324], [9.201, 9.492, 10.788], [2.326, 4.284, 13.503], [7.892, 8.933, 8.681], [2.36, 0.267, 11.363], [4.562, 0.267, 6.753], [6.863, 2.815, 7.819], [6.557, 6.762, 11.739], [2.255, 2.849, 11.402], [6.904, 2.45, 12.084], [6.367, 7.299, 10.234], [1.737, 2.535, 6.42], [1.404, 1.349, 7.496], [3.181, 6.99, 6.999], [0.516, 6.453, 10.193], [0.522, 5.616, 8.828], [4.098, 9.515, 7.62], [0.175, 0.616, 14.189], [3.708, 9.403, 13.107], [2.936, 9.624, 8.772], [5.341, 8.984, 8.509], [10.031, 4.957, 6.45], [0.475, 1.408, 12.797], [1.696, 6.51, 6.598], [1.322, 1.515, 11.379], [3.65, 8.138, 10.907], [2.733, 6.941, 13.142], [3.284, 7.019, 8.634], [5.412, 4.876, 8.505], [3.668, 0.326, 12.341], [0.436, 1.601, 10.041], [6.704, 5.13, 11.654], [1.871, 3.975, 7.188], [3.443, 1.637, 13.331], [6.883, 3.196, 6.224], [1.689, 5.694, 12.985], [3.174, 3.15, 12.718], [3.531, 8.483, 6.497], [4.604, 3.839, 12.451], [0.426, 2.668, 5.464], [3.839, 7.905, 12.479], [5.512, 3.273, 8.619], [0.095, 1.511, 8.451], [9.482, 6.822, 10.521], [7.84, 7.568, 12.309], [1.223, 5.638, 11.42], [0.515, 1.374, 15.628], [6.562, 4.777, 6.095], [5.017, 0.591, 11.464], [7.257, 10.428, 12.535], [8.514, 10.166, 9.484], [9.449, 0.382, 8.354], [4.343, 6.039, 6.419], [8.344, 2.953, 5.616], [6.602, 0.962, 11.458], [5.516, 3.037, 10.184], [5.268, 7.155, 12.64], [0.892, 5.282, 7.29], [4.426, 1.811, 6.377], [4.299, 2.592, 7.8], [5.72, 2.302, 5.529], [7.49, 1.885, 25.106], [0.558, 2.907, 21.396], [2.237, 0.742, 25.525], [0.457, 8.039, 21.439], [3.989, 1.892, 25.106], [9.349, 1.765, 21.717], [9.263, 0.321, 20.328], [2.234, 5.995, 25.533], [0.487, 3.145, 23.527], [9.237, 8.435, 25.475], [9.194, 6.983, 21.682], [3.87, 4.331, 19.936], [3.92, 2.948, 21.365], [5.742, 0.741, 25.529], [3.998, 1.386, 19.575], [7.551, 9.416, 19.857], [2.216, 4.251, 21.902], [7.522, 2.904, 21.429], [2.272, 1.719, 21.414], [0.484, 5.67, 23.719], [3.985, 7.145, 25.103], [2.175, 0.094, 20.0], [9.238, 9.803, 23.997], [3.819, 8.028, 18.066], [7.463, 8.036, 21.468], [5.76, 4.296, 21.705], [7.922, 9.122, 17.873], [2.402, 6.563, 18.248], [9.235, 5.993, 25.536], [0.486, 1.888, 25.106], [5.738, 9.806, 24.0], [5.852, 9.226, 14.306], [5.737, 5.997, 25.533], [2.256, 9.515, 21.747], [9.212, 7.78, 17.837], [0.313, 9.367, 19.942], [7.49, 0.42, 23.708], [5.736, 3.184, 25.48], [9.238, 3.18, 25.489], [2.236, 9.809, 23.997], [2.234, 8.436, 25.469], [0.486, 8.396, 23.516], [7.488, 7.142, 25.105], [0.486, 0.423, 23.71], [9.237, 4.552, 24.014], [7.496, 3.143, 23.527], [5.733, 8.438, 25.475], [7.566, 1.411, 20.025], [3.988, 8.397, 23.517], [6.039, 8.21, 17.631], [2.173, 5.498, 19.996], [5.955, 0.59, 18.121], [5.641, 1.802, 21.588], [5.803, 0.348, 20.215], [0.548, 4.244, 19.906], [7.492, 8.392, 23.519], [3.986, 5.67, 23.72], [10.27, 3.01, 17.609], [3.99, 0.423, 23.713], [5.737, 4.558, 24.011], [2.239, 3.183, 25.481], [7.409, 9.591, 16.005], [9.261, 4.254, 21.889], [2.199, 9.181, 18.397], [0.485, 7.144, 25.103], [5.766, 6.956, 21.798], [4.126, 8.072, 21.423], [9.236, 0.737, 25.527], [0.357, 6.718, 19.832], [7.489, 5.669, 23.719], [2.234, 4.556, 24.009], [3.989, 3.145, 23.524], [0.201, 7.873, 14.524], [4.21, 9.386, 19.814], [9.428, 0.24, 17.943], [7.267, 0.073, 14.384], [7.562, 4.217, 19.938], [0.696, 7.843, 18.142], [4.4, 2.311, 16.469], [4.175, 7.502, 16.03], [0.441, 1.39, 19.72], [9.088, 7.968, 14.944], [3.992, 10.027, 16.742], [5.797, 9.535, 21.847], [2.118, 1.301, 17.858], [5.742, 5.076, 18.35], [10.43, 8.151, 12.589], [9.194, 9.52, 21.901], [9.223, 5.472, 20.277], [0.497, 6.051, 14.017], [6.688, 6.67, 15.233], [0.334, 1.448, 17.481], [2.34, 6.981, 21.396], [6.464, 1.475, 14.777], [7.36, 6.66, 19.87], [5.908, 5.456, 19.969], [0.877, 9.693, 14.331], [5.848, 8.032, 15.712], [1.017, 7.755, 16.1], [4.27, 1.05, 17.566], [4.492, 6.883, 19.696]]}, "structure_after_r2SCAN": {"cell_angstrom": [10.5, 10.5, 31.0], "elements": "O O O O O Si Si O Si Si Si Si O O O O O O Si O O O Si O Si Si O Si Si O O O O O O Si O O O O Si O O O O Si Si Si O O O Si Si Si O O O O O O O Si O O O Si O O Si Si O O Hf Hf O Hf Hf O Hf O O O O O Hf O O O O Hf O O Hf Hf Hf Hf Hf O Hf O O Hf Hf O O O O O O O O Hf O O Hf O Hf O O O O O Hf O O Hf O O O O O Hf O O O O Hf O Hf O O O Hf O Mo O O Mo O Sc O O O O O O O O O O Sc O O Mo O O O Mo O Mo O Mo O", "tags": "11100010101011010011110001001100010111001110101101010011110111000111000021212112221112111112212111112221211122222222222121111112212221112112122211111111111111111111111111111", "positions_angstrom": [[7.403, 0.69, 10.06], [1.261, 7.898, 9.964], [9.19, 0.755, 14.416], [3.056, 2.138, 5.586], [9.836, 2.84, 7.879], [6.588, 8.017, 8.836], [9.292, 8.076, 11.624], [6.633, 6.939, 7.632], [2.787, 8.234, 9.609], [5.746, 5.693, 7.144], [6.034, 3.728, 11.598], [9.728, 3.36, 6.324], [9.251, 9.479, 10.776], [2.403, 4.344, 13.502], [7.892, 8.933, 8.681], [2.441, 0.306, 11.406], [4.562, 0.267, 6.753], [6.863, 2.815, 7.819], [6.629, 6.784, 11.745], [2.343, 2.89, 11.381], [6.986, 2.495, 12.065], [6.408, 7.322, 10.248], [1.737, 2.535, 6.42], [1.404, 1.349, 7.496], [3.181, 6.99, 6.999], [0.563, 6.447, 10.208], [0.522, 5.616, 8.828], [4.098, 9.515, 7.62], [0.317, 0.785, 14.258], [3.878, 9.455, 13.143], [2.936, 9.624, 8.772], [5.341, 8.984, 8.509], [10.031, 4.957, 6.45], [0.59, 1.518, 12.825], [1.696, 6.51, 6.598], [1.4, 1.56, 11.377], [3.693, 8.182, 10.921], [2.806, 7.026, 13.166], [3.284, 7.019, 8.634], [5.412, 4.876, 8.505], [3.756, 0.378, 12.376], [0.491, 1.603, 10.042], [6.783, 5.156, 11.643], [1.871, 3.975, 7.188], [3.519, 1.702, 13.344], [6.883, 3.196, 6.224], [1.772, 5.767, 13.015], [3.243, 3.207, 12.706], [3.531, 8.483, 6.497], [4.677, 3.888, 12.444], [0.426, 2.668, 5.464], [3.937, 7.958, 12.491], [5.512, 3.273, 8.619], [0.095, 1.511, 8.451], [9.551, 6.821, 10.606], [7.899, 7.591, 12.338], [1.295, 5.674, 11.453], [0.724, 1.558, 15.684], [6.562, 4.777, 6.095], [5.109, 0.629, 11.503], [7.396, 10.488, 12.553], [8.537, 10.149, 9.488], [9.449, 0.382, 8.354], [4.343, 6.039, 6.419], [8.344, 2.953, 5.616], [6.69, 0.994, 11.478], [5.547, 3.053, 10.188], [5.34, 7.17, 12.645], [0.892, 5.282, 7.29], [4.426, 1.811, 6.377], [4.299, 2.592, 7.8], [5.72, 2.302, 5.529], [7.974, 2.352, 25.304], [1.03, 3.355, 21.577], [2.721, 1.209, 25.723], [0.927, 8.496, 21.625], [4.473, 2.359, 25.303], [9.838, 2.211, 21.871], [9.741, 0.769, 20.471], [2.718, 6.463, 25.731], [0.97, 3.612, 23.725], [9.721, 8.902, 25.672], [9.672, 7.439, 21.888], [4.307, 4.754, 20.125], [4.366, 3.408, 21.567], [6.226, 1.209, 25.726], [4.444, 1.783, 19.66], [7.99, 9.854, 20.037], [2.679, 4.709, 22.101], [8.018, 3.342, 21.616], [2.754, 2.166, 21.566], [0.968, 6.138, 23.916], [4.469, 7.613, 25.301], [2.606, 0.512, 20.169], [9.722, 10.27, 24.194], [4.274, 8.439, 18.269], [7.947, 8.501, 21.668], [6.233, 4.787, 21.861], [8.272, 9.65, 18.014], [2.865, 6.972, 18.444], [9.719, 6.461, 25.734], [0.97, 2.355, 25.304], [6.222, 10.274, 24.198], [6.215, 9.156, 14.366], [6.221, 6.465, 25.73], [2.729, 9.978, 21.94], [9.63, 8.372, 18.026], [0.789, 9.84, 20.153], [7.973, 0.887, 23.906], [6.22, 3.651, 25.678], [9.722, 3.647, 25.686], [2.72, 10.276, 24.195], [2.718, 8.904, 25.667], [0.97, 8.864, 23.714], [7.972, 7.61, 25.303], [0.97, 0.891, 23.908], [9.72, 5.02, 24.211], [7.98, 3.61, 23.725], [6.217, 8.905, 25.673], [8.018, 1.847, 20.232], [4.472, 8.865, 23.715], [6.468, 8.535, 17.845], [2.626, 5.941, 20.185], [6.469, 0.927, 18.28], [6.08, 2.279, 21.735], [6.26, 0.787, 20.399], [1.009, 4.688, 20.093], [7.976, 8.859, 23.716], [4.47, 6.137, 23.918], [10.867, 3.449, 17.618], [4.474, 0.891, 23.91], [6.221, 5.025, 24.208], [2.723, 3.65, 25.678], [7.667, 9.836, 16.1], [9.759, 4.701, 22.098], [2.622, 9.564, 18.559], [0.969, 7.612, 25.3], [6.248, 7.444, 22.041], [4.603, 8.521, 21.637], [9.72, 1.204, 25.724], [0.81, 7.185, 20.001], [7.973, 6.137, 23.917], [2.718, 5.023, 24.207], [4.473, 3.612, 23.721], [0.393, 7.996, 14.61], [4.668, 9.797, 20.004], [9.803, 0.743, 18.127], [7.434, 0.172, 14.395], [8.081, 4.65, 20.154], [1.127, 8.218, 18.231], [4.896, 2.646, 16.636], [4.568, 7.747, 16.313], [0.93, 1.839, 19.849], [9.312, 8.092, 15.122], [4.49, 10.342, 16.921], [6.263, 10.016, 22.042], [2.533, 1.622, 17.857], [6.245, 5.387, 18.599], [10.466, 8.252, 12.678], [9.658, 9.986, 22.081], [9.694, 5.923, 20.485], [0.624, 6.165, 14.086], [7.028, 6.743, 15.601], [0.767, 1.834, 17.535], [2.812, 7.442, 21.571], [6.493, 1.507, 14.712], [7.813, 7.089, 20.092], [6.37, 5.895, 20.181], [0.986, 9.842, 14.381], [6.256, 8.184, 15.94], [1.272, 7.915, 16.167], [4.76, 1.384, 17.724], [4.986, 7.282, 19.916]]}, "run_times": ["melt and quench of 2 cells with the learned potential PET-MAD, 64 runs (173 atoms): 3,276 to 6,754 s each on 4 vCPUs (AMD EPYC).", "r²SCAN relaxation, 128 runs (173 atoms): 110 to 1,056 s each on 16 vCPUs (AMD EPYC, Intel Xeon).", "HSE06 single point, 4 runs (173 atoms): 512 to 878 s each on 16 vCPUs (AMD EPYC, Intel Xeon)."]}